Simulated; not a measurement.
{"material": "amorphous Bi₆₃Zr₂₀Ta₁₇ oxide", "family": "optical oxide films and glasses", "design": {"base": "Bi", "second": "Zr", "second_percent": 20, "third": "Ta", "third_percent": 17, "fourth": null, "fourth_percent": 0}, "nominal_atomic_percent": {"Bi": 22.74, "O": 63.9, "Ta": 6.14, "Zr": 7.22}, "method": "One cell of this glass, which learned potentials quenched from the melt and DFT then relaxed. One cell's values scatter about the glass's. Springs kept the hot anions from pairing. So fast a quench leaves more disorder than a real glass has, and the composition may really crystallise or unmix. VASP then calculated the cells in r²SCAN+rVV10 at one k-point, without spin. A cell counts as relaxed if no force is over 0.15 eV/Å. A learned potential proposes how the ions follow a strain or a field, and directions in which it slides are pinned. That can leave one cell's modulus a fifth too high. The moduli are Voigt's averages, an upper bound. Neighbours are counted within 1.32 times the cation's usual distance to its three nearest anions, and their means are over the cations. The mean bond length averages each kind of bond's median. The formation energy is from the elements' crystals and molecules, whose runs had their own cutoff and k-meshes, with no correction. The electrons' responses are plain r²SCAN's. The spectrum is of independent electrons on a finer mesh, with the empty bands raised by HSE06's shift. Tauc's line is fitted where α is 30,000 to 200,000 per cm, and no gap is given where it ends well below the cells' lowest transitions. The index is at 633 nm, from ε∞ in a finite field, with that spectrum's dispersion.", "check_against_measurements": {"summary": "Against measurements on dense films and bulk glasses of oxides and oxynitrides, this method's mean error, and its root-mean-square error in a change, were: density 1% low and 5% (45 cases); Young's modulus 18% low and 21% (29 cases); index 1% high and 3% (34 cases); dielectric constant κ 3% low and 37% (76 cases); Tauc gap 13% low and 23% (31 cases, and 1 with no value). Over amorphous materials of all sorts, they were 1% high and 2% for 50 bond lengths, and 1% high and 13% for 53 coordination numbers. No formation energy or thermal conductivity was compared.", "properties": {"density": {"bar": "met", "least_change_taken_as_resolved": "12%"}, "Young's modulus": {"bar": "missed, with an error in a change of 21% (23% among films), against a bar of 11% and 64% for predicting no change", "least_change_taken_as_resolved": "26%"}, "refractive index": {"bar": "missed, with an error in a change of 4.1% among films, against a bar of 3.5% and 19% for predicting no change", "least_change_taken_as_resolved": "7%"}, "dielectric constant κ": {"bar": "missed, with an error in a change of 37% (45% among films), against a bar of 15% and 90% for predicting no change", "least_change_taken_as_resolved": "57%"}, "Tauc gap": {"bar": "missed, with an error in a change of 23%, against a bar of 9% and 39% for predicting no change", "least_change_taken_as_resolved": "26%"}, "mean bond length": {"bar": "missed, with an error in a change of 2.7% among films, against a bar of 2% and 22% for predicting no change", "least_change_taken_as_resolved": "4%"}, "mean coordination number": {"bar": "missed, with an error in a change of 13% (15% among films), against a bar of 10% and 69% for predicting no change", "least_change_taken_as_resolved": "17%"}}}, "atoms_in_the_cell": {"Bi": 22, "O": 62, "Ta": 6, "Zr": 7}, "density_g_per_cm3": 7.905, "youngs_modulus_gpa": 59.893, "mean_coordination": 5.571, "mean_bond_length_angstrom": 2.205, "formation_energy_ev_per_atom": -2.187, "bulk_modulus_gpa": 51.927, "shear_modulus_gpa": 22.899, "failures": [], "structure_from_the_learned_potential": {"cubic_cell_side_angstrom": 11.632, "positions_angstrom": {"Bi": [[5.187, 2.326, 9.729], [6.327, 1.57, 3.858], [9.213, 10.518, 1.871], [2.161, 10.556, 4.475], [11.045, 0.541, 10.335], [11.353, 4.867, 4.383], [1.959, 3.636, 9.112], [0.03, 1.793, 2.571], [4.116, 9.321, 11.37], [0.253, 7.736, 1.705], [8.443, 6.856, 4.184], [10.285, 4.25, 10.023], [5.417, 8.651, 3.504], [2.656, 11.546, 9.114], [7.662, 1.641, 0.443], [3.305, 3.301, 3.758], [9.648, 7.842, 9.789], [8.72, 1.283, 7.39], [5.015, 5.763, 9.812], [7.789, 9.029, 6.75], [6.214, 4.728, 1.541], [6.997, 10.595, 9.993]], "O": [[6.845, 4.342, 6.883], [5.514, 9.305, 1.445], [6.805, 0.157, 7.999], [9.242, 11.519, 3.986], [5.393, 0.027, 5.182], [10.008, 0.486, 0.618], [10.377, 7.939, 7.677], [8.48, 9.292, 0.121], [9.23, 0.877, 9.376], [7.504, 0.044, 1.839], [4.203, 3.993, 8.749], [9.548, 5.106, 5.651], [10.859, 1.095, 6.165], [5.099, 6.712, 0.419], [0.535, 2.702, 4.46], [3.231, 10.38, 7.4], [3.874, 4.33, 1.925], [9.295, 10.896, 6.782], [3.125, 11.216, 0.846], [7.441, 8.221, 2.716], [1.578, 7.959, 7.737], [4.752, 10.84, 9.873], [0.661, 5.436, 9.303], [3.029, 5.507, 10.694], [8.864, 5.858, 9.025], [9.394, 3.53, 8.045], [3.924, 7.32, 2.734], [6.115, 8.673, 10.535], [10.372, 6.505, 2.96], [4.006, 1.203, 8.123], [5.448, 1.298, 0.278], [7.772, 6.87, 6.841], [1.973, 7.556, 0.285], [5.609, 9.314, 7.186], [10.734, 6.032, 0.326], [2.029, 2.069, 1.831], [11.615, 2.511, 10.472], [3.479, 7.95, 9.438], [4.593, 6.471, 7.232], [1.452, 8.734, 3.324], [0.655, 6.927, 5.368], [0.295, 11.447, 3.843], [3.268, 1.976, 10.744], [3.295, 8.409, 5.399], [1.38, 3.591, 6.933], [10.302, 9.028, 5.165], [3.414, 5.356, 4.861], [6.098, 6.62, 4.514], [0.727, 10.13, 6.091], [7.977, 6.231, 0.633], [0.078, 8.408, 10.182], [1.529, 6.102, 2.494], [10.702, 3.895, 2.518], [2.428, 1.017, 5.53], [4.464, 1.526, 2.785], [1.139, 1.17, 8.143], [7.043, 2.785, 2.057], [5.839, 4.11, 11.072], [8.165, 9.24, 8.785], [9.08, 3.706, 0.328], [5.304, 3.424, 4.616], [8.184, 5.149, 2.983]], "Ta": [[9.525, 5.139, 1.487], [0.122, 8.302, 6.513], [8.498, 5.124, 7.261], [3.637, 1.303, 0.959], [1.001, 1.86, 6.328], [10.47, 10.951, 5.224]], "Zr": [[1.573, 7.178, 9.841], [5.057, 11.356, 7.048], [5.309, 5.318, 5.766], [3.237, 6.108, 1.088], [2.44, 7.054, 4.187], [3.773, 8.313, 7.423], [7.0, 8.006, 0.649]]}}, "structure_relaxed_by_dft": {"cubic_cell_side_angstrom": 11.539, "positions_angstrom": {"Bi": [[5.215, 2.32, 9.608], [6.376, 1.413, 3.751], [9.037, 10.366, 1.947], [2.148, 10.482, 4.464], [10.944, 0.515, 10.285], [11.306, 4.84, 4.317], [2.018, 3.61, 9.076], [0.01, 1.803, 2.459], [4.022, 9.238, 11.293], [0.247, 7.743, 1.691], [8.402, 6.831, 4.192], [10.253, 4.173, 9.93], [5.37, 8.623, 3.551], [2.632, 11.499, 9.047], [7.668, 1.654, 0.392], [3.309, 3.181, 3.774], [9.55, 7.738, 9.819], [8.695, 1.338, 7.308], [4.999, 5.755, 9.728], [7.766, 9.009, 6.741], [6.151, 4.673, 1.578], [6.912, 10.542, 9.922]], "O": [[6.811, 4.255, 6.895], [5.417, 9.274, 1.472], [6.758, 0.081, 7.891], [9.003, 11.398, 4.084], [5.361, 11.365, 5.034], [9.84, 0.457, 0.651], [10.249, 7.82, 7.644], [8.416, 9.206, 0.125], [9.145, 1.047, 9.348], [7.357, 0.062, 1.874], [4.195, 3.979, 8.635], [9.466, 5.116, 5.537], [10.725, 1.176, 6.085], [5.029, 6.641, 0.422], [0.557, 2.677, 4.368], [3.186, 10.289, 7.327], [3.85, 4.236, 1.901], [9.354, 10.814, 6.877], [3.009, 11.155, 0.76], [7.45, 8.318, 2.709], [1.559, 7.883, 7.696], [4.68, 10.749, 9.779], [0.575, 5.4, 9.229], [2.958, 5.402, 10.589], [8.737, 5.746, 8.985], [9.489, 3.513, 7.844], [3.884, 7.248, 2.716], [6.04, 8.614, 10.476], [10.315, 6.467, 2.887], [3.99, 1.22, 8.0], [5.404, 1.299, 0.201], [7.717, 6.817, 6.705], [1.95, 7.489, 0.286], [5.561, 9.216, 7.156], [10.623, 5.996, 0.218], [2.031, 2.119, 1.792], [0.061, 2.461, 10.581], [3.464, 7.819, 9.388], [4.583, 6.399, 7.16], [1.427, 8.67, 3.308], [0.628, 6.874, 5.331], [0.232, 11.37, 3.823], [3.236, 1.99, 10.584], [3.288, 8.364, 5.335], [1.417, 3.624, 6.822], [10.181, 8.944, 5.129], [3.395, 5.276, 4.84], [6.073, 6.542, 4.407], [0.704, 10.061, 6.081], [7.904, 6.206, 0.605], [0.069, 8.413, 10.124], [1.492, 6.034, 2.485], [10.639, 3.871, 2.448], [2.447, 1.044, 5.492], [4.446, 1.433, 2.736], [1.07, 1.232, 8.086], [7.027, 2.745, 2.06], [5.815, 4.065, 10.988], [8.107, 9.141, 8.788], [8.994, 3.656, 0.332], [5.335, 3.371, 4.582], [8.132, 5.123, 2.942]], "Ta": [[9.441, 5.129, 1.448], [0.088, 8.233, 6.489], [8.457, 5.083, 7.204], [3.608, 1.313, 0.921], [0.995, 1.904, 6.263], [10.369, 10.879, 5.203]], "Zr": [[1.514, 7.113, 9.765], [4.999, 11.244, 6.934], [5.314, 5.226, 5.696], [3.181, 6.006, 1.088], [2.44, 6.968, 4.163], [3.751, 8.221, 7.377], [6.898, 7.96, 0.686]]}}, "run_times": ["melt and quench on the learned potential PET-MAD-S 1.6 (with VASP's single points, to correct its pressure), 6 runs (97 atoms): 6,474 to 9,717 s each on 4 vCPUs (AMD EPYC).", "r²SCAN+rVV10 relaxation in VASP, 6 runs (97 atoms): 416 to 3,097 s each on 16 vCPUs (AMD EPYC, Intel Xeon).", "r²SCAN response to a field in VASP, 3 runs (97 atoms): 1,937 to 8,242 s each on 16 vCPUs (AMD EPYC).", "r²SCAN response to a field in VASP (again, by damped steps, as the Born charges had missed their sum rule), 2 runs (97 atoms): 3,570 to 5,684 s each on 16 vCPUs (AMD EPYC).", "r²SCAN+rVV10 elastic constants in VASP, 6 runs (97 atoms): 880 to 1,597 s each on 16 vCPUs (AMD EPYC).", "HSE06 levels in VASP, 4 runs (97 atoms): 294 to 381 s each on 16 vCPUs (AMD EPYC).", "r²SCAN optical spectrum in VASP, 4 runs (97 atoms): 549 to 1,015 s each on 16 vCPUs (AMD EPYC).", "r²SCAN response to a field in VASP (again, by damped steps, as the Born charges had missed their sum rule), with no result: 6,124 s on 16 vCPUs (AMD EPYC).", "r²SCAN response to a field in VASP, with no result: 9,986 s on 16 vCPUs (AMD EPYC)."]}